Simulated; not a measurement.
{"subject": "Diffusion of one Na adatom on Ir(110)", "series": ["Adatoms on Ir(110), in which the adatom changes", "Na adatoms on metals' fcc (110) faces, in which the substrate's metal changes"], "substrate": "The cell has Ir₈₄ and one adatom, in 10.83 × 11.49 Å at 90°, and is 23.6 Å high. It was cut from the fcc crystal (a = 3.830 Å in PBEsol), with close-packed rows along x, and its lowest 36 atoms are held. The clean slab was relaxed in each semilocal method, also from one random shake, which found nothing lower by over 0.02 eV. No other reconstruction was tried, whatever the real face does.", "method": {"PBEsol": "Plane-wave PAW in the DFT code, with a cutoff of 420 eV (the middle of a smooth one), 3 × 3 k-points centred on Γ, Gaussian smearing of 0.15 eV extrapolated to zero, and a dipole correction. Sites and saddles were run without spin, unless a test of each found a lower magnetic state. Each site and saddle is converged to 0.03 eV/Å on DFT's own forces, and each saddle's DFT curvature along its path is negative or nearly zero, unless a doubt says otherwise. Forces had an SCF tolerance of 1e-6 eV an atom, which is looser than the default. Each energy had the default, and the program's search for lower electronic states. In a magnetic slab that search keeps the order of the slab's moments.", "r²SCAN+rVV10": "Converged in the same way at its own lattice constant (+0.1%), with a cutoff of 570 eV. Its points began at PBEsol's, and it had no search of its own for other sites or paths.", "RPBE": "Converged in the same way at its own lattice constant (+1.5%), with a cutoff of 420 eV. Its points began at PBEsol's, and it had no search of its own for other sites or paths.", "search": "The learned potential PET-MAD-S v1.6.0, corrected to this case's 14 PBEsol points, proposed the structures. From 9 unlike places it found 1 site and traced 2 paths between sites, and 2 exchanges with one surface atom, of which DFT followed the lowest if it came within about 0.6 eV of the hops. Every energy here is DFT's, but which sites a saddle joins, and the stability of each point in other directions, rest on that corrected potential. An exchange that DFT didn't follow can still end far below the adatom's lowest site.", "left_out": "The energies have no zero-point or thermal part, and no spin–orbit coupling. The cell is neutral, and the surface has no defects but those named."}, "known_errors": ["Against 87 measured barriers on flat faces, mostly of metals, r²SCAN+rVV10's median error is 26% (0.08 eV), more often too high than too low, which misses our mark of 20%. Between cases that share an adatom or a substrate and differ by over 0.1 eV, it has the right order in 169 of 186 pairs, with a mean error of 47% of the mean difference. The measurements have errors too, and those of different laboratories sometimes differ severalfold. On the 67 that all three have, the median errors are 25% in r²SCAN+rVV10, 26% in PBEsol and 19% in RPBE.", "Against 26 measured adsorption energies of metal atoms, nearly all on metals, r²SCAN+rVV10's median error is 26% (0.53 eV; always guessing the measured median gives 15%), and it binds too strongly in 21. That misses our mark of 10%.", "A harder search from other starts, begun on another potential, was made for 24 random cases of this sort. It changed none of 31 barriers by over 0.03 eV, and 2 more had a value in only one of the searches. Rearranged structures are only met by chance, and it met one over 0.1 eV below the usual search's lowest in 1 of those cases. In one its lowest site was 1.6 eV (20%) higher.", "In 15 random cases on flat metals, two more layers with a finer k-mesh and more vacuum changed barriers by a mean of 0.01 eV (2% of their mean size) and at most 0.03 eV, and adsorption energies by a mean of 0.04 eV (1% or less of their mean size) and at most 0.14 eV. In 1 case the larger cell gave no barrier. In one more the two cells' lowest sites were unlike structures, 2.8 eV apart.", "In 11 random cases on flat metals, a wider cell changed barriers by a mean of 0.01 eV (3% of their mean size) and at most 0.07 eV, and adsorption energies by a mean of 0.04 eV (1% of their mean size) and at most 0.11 eV. In one more the two cells' lowest sites were unlike structures, 1.1 eV apart."], "meanings": "An adsorption energy is from the clean slab and the free atom, and is negative where the atom binds. A barrier for hopping is the highest saddle on the lowest route that was found from the adatom's lowest site to a copy of it, less that site's energy. A structure counts as rearranged, and not as a site, if an atom of the slab has left its place, or if the adatom lies over 2 Å below where it would touch the slab from above (by covalent radii).", "doubts": ["Some of these results are doubtful; see the notes after them."], "energies_eV": {"barrier for hopping, in the easiest direction": {"PBEsol": 0.121, "r²SCAN+rVV10": 0.115, "RPBE": 0.115}, "barrier for hopping, in any other direction": {"PBEsol": 0.44, "r²SCAN+rVV10": 0.44, "RPBE": 0.412}, "adsorption energy": {"PBEsol": -2.743, "r²SCAN+rVV10": -2.812, "RPBE": -2.352}}, "agreement_between_methods": ["The barrier for hopping spans 0.006 eV among these 3 methods, or 5% of their mean size.", "The adsorption energy spans 0.460 eV among these 3 methods, or 17% of their mean size.", "They agree on the sign of each energy that more than one of them gives."], "rates_per_second": {"about": "At 25, 100, 250 and 400 °C, for crossing one copy of that saddle from the site that its barrier counts from, by transition-state theory with no tunnelling or recrossing. Every method takes PBEsol's prefactors, which treat the adatom alone, on a held slab, as a quantum harmonic oscillator. The prefactors haven't been checked against measurements, and an error of 0.1 eV in a barrier changes a rate 49-fold at 25 °C and 5.6-fold at 400 °C.", "hopping, in the easiest direction": {"prefactor": "1.8e12, 1.8e12, 1.8e12, 1.8e12 (from vibrations of 2.1, 3.6 and 5.1 THz at the site, and 4.0 and 5.1 THz across the saddle)", "note": "The barrier is under 3 kT from 250 °C in PBEsol, r²SCAN+rVV10 and RPBE. The motion is then no longer by separate hops, and the rate is only a scale.", "PBEsol": "1.6e10, 4.2e10, 1.2e11, 2.3e11", "r²SCAN+rVV10": "2.1e10, 5.1e10, 1.4e11, 2.5e11", "RPBE": "2.1e10, 5.1e10, 1.4e11, 2.5e11", "fastest_over_slowest": "1.3, 1.2, 1.1, 1.1"}, "hopping, in any other direction": {"prefactor": "2.9e12, 2.9e12, 2.9e12, 2.9e12 (from vibrations of 2.1, 3.6 and 5.1 THz at the site, and 2.3 and 5.8 THz across the saddle)", "PBEsol": "1.1e5, 3.3e6, 1.7e8, 1.5e9", "r²SCAN+rVV10": "1.1e5, 3.3e6, 1.7e8, 1.5e9", "RPBE": "3.1e5, 7.8e6, 3.1e8, 2.4e9", "fastest_over_slowest": "3, 2.4, 1.9, 1.6"}}, "routes_in_PBEsol": {"barrier for hopping, in the easiest direction": "The route runs along the close-packed rows. On the corrected potential the route has 1 move, of 2.7 Å, and advances by (2.7, 0.0) Å.", "barrier for hopping, in any other direction": "The route runs across the close-packed rows. On the corrected potential the route has 1 move, of 3.8 Å, and advances by (0.0, 3.8) Å."}, "sites_and_saddles_in_PBEsol": {"lowest site": {"place": "a hollow of the trough", "nearest_neighbours_A": "4 Ir at 3.10, 1 Ir at 3.18", "height_over_the_clean_slab's_outermost_atom_A": 2.01, "most_displaced_atom_of_the_slab": "Ir, by 0.02 Å", "adatom's_Bader_charge_e": 0.82, "adatom's_Hirshfeld_moment_muB": 0.0, "change_in_the_work_function_eV": -0.85, "atoms_around_the_adatom_A": "Na 0.00 0.00 0.00; Ir 1.36 -1.93 -2.01; Ir -1.36 -1.93 -2.01; Ir 1.36 1.93 -2.01; Ir -1.36 1.93 -2.01; Ir 0.00 0.00 -3.18; Ir 2.70 0.00 -3.18; Ir -2.71 0.00 -3.18"}, "saddle of the hop in the easiest direction": {"energy_over_the_lowest_site_eV": 0.121, "place": "a long bridge, in the trough", "nearest_neighbours_A": "2 Ir at 2.88", "height_over_the_clean_slab's_outermost_atom_A": 2.1, "most_displaced_atom_of_the_slab": "Ir, by 0.05 Å", "adatom's_Bader_charge_e": 0.83, "adatom's_Hirshfeld_moment_muB": 0.0, "change_in_the_work_function_eV": -0.93, "adatom's_rough_share_of_the_motion_along_the_path": 1.0, "atoms_around_the_adatom_A": "Na 0.00 0.00 0.00; Ir 0.00 -1.96 -2.11; Ir 0.00 1.96 -2.11; Ir -1.35 0.00 -3.25; Ir 1.35 0.00 -3.25; Ir -2.70 1.92 -2.09; Ir -2.70 -1.92 -2.09; Ir 2.70 1.92 -2.09; Ir 2.70 -1.92 -2.09"}, "saddle of the hop in another direction": {"energy_over_the_lowest_site_eV": 0.44, "place": "a short bridge, on a row", "nearest_neighbours_A": "2 Ir at 2.90", "height_over_the_clean_slab's_outermost_atom_A": 2.56, "most_displaced_atom_of_the_slab": "Ir, by 0.02 Å", "adatom's_Bader_charge_e": 0.83, "adatom's_Hirshfeld_moment_muB": 0.0, "change_in_the_work_function_eV": -1.31, "adatom's_rough_share_of_the_motion_along_the_path": 1.0, "atoms_around_the_adatom_A": "Na 0.00 0.00 0.00; Ir -1.37 0.00 -2.55; Ir 1.37 0.00 -2.55; Ir 0.00 -1.90 -3.73; Ir 0.00 1.90 -3.73; Ir -4.06 0.00 -2.56; Ir -1.35 -3.83 -2.56; Ir -1.35 3.83 -2.56; Ir 1.36 -3.83 -2.56; Ir 1.36 3.83 -2.56; Ir 4.06 0.00 -2.56"}}, "clean_surface": {"work_function_eV": {"PBEsol": 5.07, "r²SCAN+rVV10": 5.05, "RPBE": 4.83}, "top_layer's_d_band_centre_from_the_Fermi_level_eV": {"PBEsol": {"Ir": -2.09}}, "largest_Hirshfeld_moment_of_an_atom_muB": {"PBEsol": 0.0, "r²SCAN+rVV10": 0.41, "RPBE": 0.0}}, "free_atom": {"moment_muB": {"PBEsol": 1.0, "r²SCAN+rVV10": 1.0, "RPBE": 1.0}}, "notes_on_the_results": {"doubts": ["For the lowest site, saddle of the hop in the easiest direction, saddle of the hop in another direction and clean slab, the program warned in r²SCAN+rVV10 that it couldn't confirm the electronic state as the lowest.", "The clean slab is magnetic in r²SCAN+rVV10 (up to 0.41 μB on an atom), but not in PBEsol and RPBE. That magnetism may be an error of the functional, which its values then carry."]}, "run_times": ["r²SCAN+rVV10 relaxation of a bulk metal in the DFT code (1 atoms): 12 s on 8 vCPUs (AMD EPYC).", "r²SCAN+rVV10 relaxation of a clean slab (84 atoms): 2,723 s on 16 vCPUs (AMD EPYC).", "PBEsol relaxation of a bulk metal in the DFT code (1 atoms): 8 s on 8 vCPUs (AMD EPYC).", "PBEsol relaxation of a clean slab, 2 runs (84 atoms): 101 to 340 s each on 16 vCPUs (AMD EPYC).", "search for sites and paths on the learned potential PET-MAD-S v1.6.0 (85 atoms): 176 s on 8 vCPUs (AMD EPYC).", "PBEsol single points that steer the search in the DFT code, 2 runs (85 atoms): 12 to 17 s each on one H100.", "search for sites and paths on the learned potential PET-MAD-S v1.6.0, corrected to the DFT points so far, 2 runs (85 atoms): 232 to 260 s each on 8 vCPUs (Intel Xeon).", "PBEsol points that settle a minimum, and its search for lower states, in the DFT code (85 atoms): 53 s on one H100.", "PBEsol points that settle a saddle, and its search for lower states, in the DFT code, 2 runs (85 atoms): 41 to 47 s each on one H100.", "PBEsol single point of a clean slab, with the search for lower states, in the DFT code (84 atoms): 331 s on 16 vCPUs (AMD EPYC).", "PBEsol states of a free atom in the DFT code (1 atoms): 9 s on 8 vCPUs (AMD EPYC).", "PBEsol single points for the adatom's vibrations in the DFT code, 3 runs (85 atoms): 20 to 33 s each on one H100.", "r²SCAN+rVV10 single point of a clean slab, with the search for lower states, in the DFT code (84 atoms): 2,561 s on 16 vCPUs (AMD EPYC).", "r²SCAN+rVV10 states of a free atom in the DFT code (1 atoms): 80 s on 8 vCPUs (Intel Xeon).", "r²SCAN+rVV10 points that settle a minimum, and its search for lower states, in the DFT code (85 atoms): 95 s on one H100.", "r²SCAN+rVV10 points that settle a saddle, and its search for lower states, in the DFT code, 2 runs (85 atoms): 94 to 107 s each on one H100.", "RPBE relaxation of a bulk metal in the DFT code (1 atoms): 9 s on 8 vCPUs (AMD EPYC).", "RPBE relaxation of a clean slab, 2 runs (84 atoms): 121 to 388 s each on 16 vCPUs (AMD EPYC).", "RPBE single point of a clean slab, with the search for lower states, in the DFT code (84 atoms): 353 s on 16 vCPUs (AMD EPYC).", "RPBE states of a free atom in the DFT code (1 atoms): 10 s on 8 vCPUs (AMD EPYC).", "RPBE points that settle a minimum, and its search for lower states, in the DFT code (85 atoms): 29 s on one H100.", "RPBE points that settle a saddle, and its search for lower states, in the DFT code, 2 runs (85 atoms): 41 to 45 s each on one H100."]}